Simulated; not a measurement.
{"formula": "VSe2", "space_group": "P6_3/mmc", "property": "relaxed structure and formation energy", "method": {"name": "r²SCAN+rVV10", "program": "dft", "known_error": "On layered crystals in our tests, it missed measured formation enthalpies by 0.08 eV per atom and volumes by 1.9% on average. Its competing phases and elements may have used any of our builds. Put on one zero, their energies agreed within 0.13 meV per atom in nine of ten, but about one magnetic run in fifty ended in another state."}, "notes": ["A learned potential took the relaxation's first steps, and DFT finished it. No distortion of lower symmetry was looked for, except any that an order of spins or orbitals brings, so the crystal may be unstable against one.", "The hull is built from a list of measured and predicted phases of these elements, in the same method. Most of those were relaxed by a learned potential and then loosely by DFT, which in a few left the potential's cell as it was.", "In our tests the cohesive energies of 22 transition metals missed by 0.4 eV per atom on average, and a compound carries its elements' errors in proportion.", "The states at the Fermi level are averaged over about 0.1 eV.", "A label such as V1 counts that element's sites, in the structure's order.", "The formation energy is relative to bcc V and trigonal Se.", "Without a U, r²SCAN+rVV10 can turn an insulating sulfide or selenide with moments into a metal, as r²SCAN did GaV₄S₈ in our tests, though most such metals had no gap in HSE06 either.", "r²SCAN+rVV10 can give a metal moments that are too large, or that the real one lacks, and can choose the wrong order."], "caution": "Some of these results are doubtful; see the notes after them.", "values": {"formation_energy_eV_per_atom": -0.846, "energy_above_hull_meV_per_atom": 10, "cohesive_energy_eV_per_atom": 4.29, "band_gap_eV": 0.0, "states_at_fermi_level_per_eV_per_atom": 0.22, "unenhanced_sommerfeld_coefficient_mJ_per_K2_per_mol_of_atoms": 0.53, "density_g_per_cm3": 5.64, "volume_Å3_per_atom": 20.52, "magnetic_order": "ferrimagnetic", "kind_of_order_is_decided_in_this_method": false, "net_moment_μB_per_formula_unit": 0.01, "dimensions_of_bonding": 2, "is_polar": false, "nearest_neighbours_Å": {"V–Se": 2.49}, "neighbours": {"V1": "6 Se at 2.49 Å [VSe₆ octahedron, angles 85 to 95°]", "V2": "6 Se at 2.50 Å [VSe₆ trigonal prism]", "Se1": "3 V at 2.49 Å", "Se2": "3 V at 2.50 Å"}, "shortest_distances_of_other_pairs_Å": {"V–V": 3.37}, "lowest_mixture_of_other_formulas": [{"formula": "V5Se8", "space_group": "C2/m", "share_of_atoms": 0.747, "formation_energy_eV_per_atom": -0.987, "structure_is_from": "the Materials Project"}, {"formula": "V2Se9", "space_group": "C2/c", "share_of_atoms": 0.253, "formation_energy_eV_per_atom": -0.471, "structure_is_from": "the Materials Project"}], "energy_above_that_mixture_meV_per_atom": 10}, "structure": {"cell": {"a": 3.37, "c": 25.029}, "sites": [["V", "2a", 0, 0, 0], ["V", "2b", 0, 0, 0.25], ["Se", "4f", "1/3", "2/3", 0.0618], ["Se", "4f", "1/3", "2/3", 0.6873]], "relaxed_in": "r²SCAN+rVV10", "before_relaxation": {"source": "a calculated one from the Alexandria database", "space_group": "P6_3/mmc", "cell": {"a": 3.346, "c": 27.934}, "sites": [["V", "2a", 0, 0, 0], ["V", "2b", 0, 0, 0.25], ["Se", "4f", "1/3", "2/3", 0.0565], ["Se", "4f", "1/3", "2/3", 0.6928]]}}, "notes_on_the_results": {"notes": ["Through its 6 Se, each V shares edges with 6 V.", "The strongest bonds, judged by their lengths, form layers, and the shortest contact between those is Se–Se at 3.69 Å.", "Another structure of this formula, one built by analogy with a form of TaSe₂, in space group R3m, lies 5 meV per atom below the crystal, which counts as a tie, and has nearly the same volume.", "Another structure of this formula, one from the Materials Project in space group P-3m1, is level with the crystal, and has nearly the same volume.", "The magnetic order is undecided, since the lowest states are too close to rank with confidence.", "It has no gap, as the valence and conduction bands overlap, by at least 0.59 eV."]}, "run_times": {"relaxation_and_ground_state": ["The learned potential PET-OMat, first guess at the structure, which DFT may not use (12 atoms): 12 s on 4 vCPUs (AMD EPYC).", "r²SCAN+rVV10 single point, 2 runs (12 atoms): 10 s (288 k-points, light settings) and 13 s (49 k-points, spin-polarised) on 4 vCPUs (AMD EPYC).", "r²SCAN+rVV10 single point, 12 runs (spin-polarised, light settings): from 9 s (12 atoms, 288 k-points) to 97 s (48 atoms, 72 k-points) on 16 vCPUs, summing to 5.9 min.", "r²SCAN+rVV10 relaxation, 5 runs (12 atoms, spin-polarised): from 10 s (242 k-points, 2 steps) to 30 s (242 k-points, 8 steps) on 16 vCPUs (AMD EPYC), summing to 97 s.", "r²SCAN+rVV10 single point with band energies, 3 runs (12 atoms, 450 k-points, spin-polarised): from 15 s (bands at 6 k-points) to 44 s (bands at 275 k-points) on 16 vCPUs (AMD EPYC), summing to 83 s.", "Together these used 2.4 vCPU-hours."]}}